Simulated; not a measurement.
{"formula": "Ba6SrZr(BO3)6", "space_group": "R-3", "property": "point defect", "of": {"defect": "O vacancy", "site": ["O", "18f", 0.0092, 0.2575, 0.1995]}, "method": {"name": "HSE06 supercell at one k-point, with the atoms held where r²SCAN left them after a search in PBEsol, and corrected for its size", "program": "VASP 6.6.1, with our DFT code for the band gap and the permittivities, and pydefect 0.10.1 for the correction", "known_error": "Seven anion vacancies' levels were 0.5 eV from measured ones on average."}, "notes": ["Charges from +2 to −2 were calculated, in a supercell of 64 atoms whose images lie 9.9 Å apart. There, at one mean-value k-point, away from Γ, VASP relaxed twelve defect structures with PBEsol, and then, with r²SCAN, the best at each charge that the defect held. A relaxation stops, often at its first step in the second functional, once it is predicted to gain under 4 meV more in the first or 8 meV in the second, and that gain is counted. One that runs out of steps may have up to 50 meV left. The size correction (after Kumagai and Oba) uses a static permittivity of 11.6 to 12.1 by axis. Of three sites it is on the one that is lowest at a charge of +2, by 1.10 and 1.48 eV in PBEsol. Its other charges were started only there, and on another site its levels may differ.", "Only the nearest neighbours are listed, so longer bonds may be left out.", "The remaining notes are on the crystal's structure and ground state.", "The gap in r²SCAN is typically 20 to 30% too narrow, by our tests."], "caution": "Some of these results are doubtful; see the notes after them.", "values": {"host_band_gap_eV": 5.88, "stable_charges": [2, 0, -1], "transition_levels": [{"charges": "+2/0", "above_valence_band_eV": 3.81, "below_conduction_band_eV": 2.07}, {"charges": "0/-1", "above_valence_band_eV": 5.36, "below_conduction_band_eV": 0.51}]}, "structure": {"cell": {"a": 12.982, "c": 9.627}, "sites": [["Ba", "18f", 0.0371, 0.4678, 0.3092], ["Sr", "3a", 0, 0, 0], ["Zr", "3b", 0, 0, 0.5], ["B", "18f", 0.0596, 0.1925, 0.2433], ["O", "18f", 0.0092, 0.2575, 0.1995], ["O", "18f", 0.0377, 0.8692, 0.1605], ["O", "18f", 0.0423, 0.1517, 0.3822]], "relaxed_in": "r²SCAN", "starting_structure": "a calculated one from the Materials Cloud three-dimensional crystals database, as copied in the data set Massive Atomic Diversity"}, "ground_state": {"method": "r²SCAN", "program": "our DFT code", "energy_above_hull_meV_per_atom": 0, "magnetic_order": "none"}, "notes_on_the_results": {"notes": ["VASP then ran HSE06 on five of the defect's structures and on the perfect cell, with the atoms held. Those are the states that were stable in r²SCAN or might become so, and the hybrid hasn't tested any other charge. The valence-band top is the perfect cell's highest level, moved by r²SCAN's step from its k-point to the true top, and the gap of 5.9 eV is HSE06's by our DFT code.", "As the Fermi level rises through the gap, the defect's charge goes from +2 to 0, then −1. (+2/0) lies 3.81 eV above the valence-band top and 2.07 eV below the conduction-band bottom. It takes more than one electron at once (negative U), and there the charge +1 lies 0.47 eV higher. (0/−1) lies 5.36 eV above the valence-band top and 0.51 eV below the conduction-band bottom.", "Counting from the valence-band top, the study from r²SCAN's energies, in the same gap, has (+2/0) at 3.71 eV; (0/−1) at 5.33 eV.", "At a charge of +2, one B atom nearby moves 1.0 Å away from the site, and then has 3 O at 1.33 to 1.47 Å. At a charge of 0, its nearest B (at first 1.37 Å away) moves about 0.1 Å inwards. At a charge of −1, with one unpaired electron and 79% of the atoms' spin on one Zr, its nearest B (at first 1.37 Å away) moves about 0.1 Å inwards.", "In the study in r²SCAN, the last electron at a charge of −1 is bound hardly more deeply, if at all, than one that traps itself in the perfect crystal, which gains 1.08 eV with its self-interaction avoided. So it may belong or pass to the host, and that charge may not be stable. HSE06 often makes so wide a gap too narrow, by a few tenths of an eV or, in the widest, by over 2 eV, so levels may lie further from one edge or both than is given, and one just inside the true gap may be missed."]}, "run_times": {"this_property": ["Our DFT code, r²SCAN single point (32 atoms, 3×3×3 k-mesh): 8 s on 4 vCPUs (AMD EPYC).", "Our DFT code, HSE06 single point with band energies (32 atoms, 3×3×3 k-mesh, bands at 2 k-points): 2.4 min on 16 vCPUs (AMD EPYC).", "Our DFT code, r²SCAN single point with band energies (32 atoms, 54 k-points, bands at 4 k-points): 21 s on 4 vCPUs (Intel Xeon 6975P-C).", "Our DFT code, r²SCAN DFPT Γ-point phonons, permittivity and Born charges with their ground state (32 atoms, 3×3×3 k-mesh, further k-points of its own for the field's response): 65 s on 16 vCPUs (AMD EPYC).", "pydefect, finite-size charge corrections, 18 runs: 2 to 3 s each on 4 vCPUs, summing to 43 s.", "Its runs, timed or not, include those on the perfect crystal, and the semilocal search for the defect's structures."]}}